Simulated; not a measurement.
{"series": "The resistance of the (20-23)[1-210] symmetric tilt boundary in hcp conductors", "what_changes": "the conductor, and with it any crystal structure and the boundary's lowest form, such as which element lies on its plane", "about": "These values are gathered from the members' own records, and the series may have further members that aren't given here. A pair of members is compared in the methods that have both. The methods disagree on it if two put it in opposite orders, each by more than any stated margin, and it's otherwise too close to tell if one is within that margin. Signs are counted likewise. A percentage is null where the mean size is within the margin. Agreement between methods doesn't show that they're right.", "quantities": [{"quantity": "the specific resistance at 300 K, in fΩ m²", "methods_and_checks": [{"for": ["Co (hcp)"], "about": "The resistance leaves out the perfect crystals' ballistic one. In a magnet each spin's resistance is found alone, and the two are combined in parallel. This method missed its lab check. As a share of what measured polycrystals show for each boundary crossed, which is itself uncertain by up to twofold, the median resistance of clean coincidence boundaries was about 90% in Al, 20% in Cu and 20% in Ni. Against less certain measurements it was about 50% in Au and 80% in Mo. Aluminium's coherent twin resisted 9 times as much as in its one measurement, in each of two programs. Earlier studies by this method missed too, as real boundaries in bulk metals resisted more than the calculated ones."}, {"for": ["Hf (hcp)", "Os (hcp)", "Re (hcp)"], "about": "Landauer transmission from plane-wave DFT, in r²SCAN, PBEsol, LAK (the meta-GGA of Lebeda, Aschebrock and Kümmel) and PBEsol+SOC (with spin–orbit coupling), across one flat, ordered boundary that r²SCAN relaxed from potentials' proposals. The resistance leaves out the perfect crystals' ballistic one. This method missed its lab check. As a share of what measured polycrystals show for each boundary crossed, which is itself uncertain by up to twofold, the median resistance of clean coincidence boundaries was about 90% in Al, 20% in Cu and 20% in Ni. Against less certain measurements it was about 50% in Au and 80% in Mo. Aluminium's coherent twin resisted 9 times as much as in its one measurement, in each of two programs. Earlier studies by this method missed too, as real boundaries in bulk metals resisted more than the calculated ones."}, {"for": ["Ru (hcp)", "Zr (hcp)"], "about": "Landauer transmission from plane-wave DFT, in r²SCAN, PBEsol and LAK (the meta-GGA of Lebeda, Aschebrock and Kümmel), across one flat, ordered boundary that r²SCAN relaxed from potentials' proposals. The resistance leaves out the perfect crystals' ballistic one. This method missed its lab check. As a share of what measured polycrystals show for each boundary crossed, which is itself uncertain by up to twofold, the median resistance of clean coincidence boundaries was about 90% in Al, 20% in Cu and 20% in Ni. Against less certain measurements it was about 50% in Au and 80% in Mo. Aluminium's coherent twin resisted 9 times as much as in its one measurement, in each of two programs. Earlier studies by this method missed too, as real boundaries in bulk metals resisted more than the calculated ones."}, {"for": ["Ti (hcp)"], "about": "Landauer transmission from plane-wave DFT, in r²SCAN, PBEsol and LDA, across one flat, ordered boundary that r²SCAN relaxed from potentials' proposals. The resistance leaves out the perfect crystals' ballistic one. This method missed its lab check. As a share of what measured polycrystals show for each boundary crossed, which is itself uncertain by up to twofold, the median resistance of clean coincidence boundaries was about 90% in Al, 20% in Cu and 20% in Ni. Against less certain measurements it was about 50% in Au and 80% in Mo. Aluminium's coherent twin resisted 9 times as much as in its one measurement, in each of two programs. Earlier studies by this method missed too, as real boundaries in bulk metals resisted more than the calculated ones."}], "members": [{"member": "Co (hcp)"}, {"member": "Hf (hcp)", "r²SCAN": 2.12, "PBEsol": 2.2, "LAK": 2.18, "PBEsol+SOC": 2.26}, {"member": "Os (hcp)", "note": "In the transmission's longer slab r²SCAN leaves a force of 0.10 eV/Å on a relaxed atom.", "r²SCAN": 0.746, "PBEsol": 0.734, "LAK": 0.803, "PBEsol+SOC": 0.798}, {"member": "Re (hcp)", "r²SCAN": 0.933, "PBEsol": 0.89, "LAK": 1.04, "PBEsol+SOC": 1.24}, {"member": "Ru (hcp)", "note": "In the transmission's longer slab r²SCAN leaves a force of 0.12 eV/Å on a relaxed atom.", "r²SCAN": 0.494, "PBEsol": 0.494, "LAK": 0.5}, {"member": "Ti (hcp)", "note": "In PBEsol and LDA: the program warned of lost moment.", "r²SCAN": 1.84, "PBEsol": 1.69, "LDA": 1.72}, {"member": "Zr (hcp)", "r²SCAN": 2.5, "PBEsol": 2.5, "LAK": 2.41}]}]}